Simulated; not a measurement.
{"series": "Core levels after adsorption of Si(OEt)4 on α-cristobalite SiO₂(101)", "what_changes": "how the surface is ended", "about": "These values are gathered from the members' own records, and the series may have further members that aren't given here. A pair of members is compared in the methods that have both. The methods disagree on it if two put it in opposite orders, each by more than any stated margin, and it's otherwise too close to tell if one is within that margin. Signs are counted likewise. A percentage is null where the mean size is within the margin. Agreement between methods doesn't show that they're right.", "quantities": [{"quantity": "Si 2p3/2 binding energy from the clean face's vacuum level, in eV", "methods_and_checks": ["Plane-wave PAW DFT in VASP 6.6.1, as the difference of total energies with and without a core hole, corrected on a surface for the hole's periodic images. Each functional takes the same structure, which r²SCAN+rVV10 in our DFT code relaxed, mostly from a learned potential's proposal. Each element's binding energies are tied to one measured line, so the functionals' agreement on their size shows little, and it's their changes between members that test them. The runs have a frozen core, and on our test molecules r²SCAN's 2p shifts of Al, Si, P and S were on average 6 to 7% larger than all-electron PySCF's, by up to 0.6 eV, and some metals' were off by as large a share or more. A small shift whose initial- and final-state parts nearly cancel can be off by a larger one. A member with unlike atoms of an element gives the sort that its note names. Unless the quantity names an element, that atom can be of another element from one member to the next, as the one that binds comes first. Outside metals each face has its own zero, its vacuum level, so a change of binding energy between faces includes that of their potentials, and spectra wouldn't show it as it stands. Members can differ in their site and coverage, and their own records have the known errors."], "members": [{"member": "α-cristobalite SiO₂(101) with 4.9 single silanols per nm²", "note": "2p3/2 of Si in Si(OEt)4 (which has no bond to the surface), bonded to 4 O; its sort is unchecked against measurements", "r²SCAN": 108.39, "HSE06": 108.43, "PBEsol": 108.2}, {"member": "α-cristobalite SiO₂(101) with 2.4 OSiMe₃ and 2.4 OH per nm²", "note": "2p3/2 of Si in Si(OEt)4 (which has no bond to the surface), bonded to 4 O; its sort is unchecked against measurements", "r²SCAN": 107.29, "HSE06": 107.34, "PBEsol": 107.11}], "agreement": {"margin": 0.1, "all methods": {"on_each_member's_sign": {"agree": 2, "disagree": 0}, "on_each_pair's_order": {"agree": 1, "disagree": 0}}, "HSE06 against r²SCAN": {"on_each_member's_sign": {"agree": 2, "disagree": 0}, "on_each_pair's_order": {"agree": 1, "disagree": 0}, "mean_difference": 0.045, "mean_absolute_difference_as_percent_of_the_mean_size": 0.0, "mean_absolute_difference_in_changes_between_members_as_percent_of_their_mean_size": 0.9}, "PBEsol against r²SCAN": {"on_each_member's_sign": {"agree": 2, "disagree": 0}, "on_each_pair's_order": {"agree": 1, "disagree": 0}, "mean_difference": -0.185, "mean_absolute_difference_as_percent_of_the_mean_size": 0.2, "mean_absolute_difference_in_changes_between_members_as_percent_of_their_mean_size": 0.9}}}, {"quantity": "shift from free Si(OEt)4's Si bonded to 4 O, in eV", "methods_and_checks": ["Plane-wave PAW DFT in VASP 6.6.1, as the difference of total energies with and without a core hole, corrected on a surface for the hole's periodic images. Each functional takes the same structure, which r²SCAN+rVV10 in our DFT code relaxed, mostly from a learned potential's proposal. Each element's binding energies are tied to one measured line, so the functionals' agreement on their size shows little, and it's their changes between members that test them. The runs have a frozen core, and on our test molecules r²SCAN's 2p shifts of Al, Si, P and S were on average 6 to 7% larger than all-electron PySCF's, by up to 0.6 eV, and some metals' were off by as large a share or more. A small shift whose initial- and final-state parts nearly cancel can be off by a larger one. A member with unlike atoms of an element gives the sort that its note names. Unless the quantity names an element, that atom can be of another element from one member to the next, as the one that binds comes first. Outside metals each face has its own zero, its vacuum level, so a change of binding energy between faces includes that of their potentials, and spectra wouldn't show it as it stands. Members can differ in their site and coverage, and their own records have the known errors."], "members": [{"member": "α-cristobalite SiO₂(101) with 4.9 single silanols per nm²", "note": "2p3/2 of Si in Si(OEt)4 (which has no bond to the surface), bonded to 4 O; counted from free Si(OEt)4's Si bonded to 4 O; its sort is unchecked against measurements", "r²SCAN": 0.88, "HSE06": 0.88, "PBEsol": 0.84}, {"member": "α-cristobalite SiO₂(101) with 2.4 OSiMe₃ and 2.4 OH per nm²", "note": "2p3/2 of Si in Si(OEt)4 (which has no bond to the surface), bonded to 4 O; counted from free Si(OEt)4's Si bonded to 4 O; its sort is unchecked against measurements", "r²SCAN": -0.21, "HSE06": -0.21, "PBEsol": -0.25}], "agreement": {"margin": 0.1, "all methods": {"on_each_member's_sign": {"agree": 2, "disagree": 0}, "on_each_pair's_order": {"agree": 1, "disagree": 0}}, "HSE06 against r²SCAN": {"on_each_member's_sign": {"agree": 2, "disagree": 0}, "on_each_pair's_order": {"agree": 1, "disagree": 0}, "mean_difference": 0.0, "mean_absolute_difference_as_percent_of_the_mean_size": 0.0, "mean_absolute_difference_in_changes_between_members_as_percent_of_their_mean_size": 0.0}, "PBEsol against r²SCAN": {"on_each_member's_sign": {"agree": 2, "disagree": 0}, "on_each_pair's_order": {"agree": 1, "disagree": 0}, "mean_difference": -0.04, "mean_absolute_difference_as_percent_of_the_mean_size": 7.3, "mean_absolute_difference_in_changes_between_members_as_percent_of_their_mean_size": 0.0}}}, {"quantity": "O 1s binding energy from the clean face's vacuum level, in eV", "methods_and_checks": ["Plane-wave PAW DFT in VASP 6.6.1, as the difference of total energies with and without a core hole, corrected on a surface for the hole's periodic images. Each functional takes the same structure, which r²SCAN+rVV10 in our DFT code relaxed, mostly from a learned potential's proposal. Each element's binding energies are tied to one measured line, so the functionals' agreement on their size shows little, and it's their changes between members that test them. The runs have a frozen core, and on our test molecules r²SCAN's 2p shifts of Al, Si, P and S were on average 6 to 7% larger than all-electron PySCF's, by up to 0.6 eV, and some metals' were off by as large a share or more. A small shift whose initial- and final-state parts nearly cancel can be off by a larger one. A member with unlike atoms of an element gives the sort that its note names. Unless the quantity names an element, that atom can be of another element from one member to the next, as the one that binds comes first. Outside metals each face has its own zero, its vacuum level, so a change of binding energy between faces includes that of their potentials, and spectra wouldn't show it as it stands. Members can differ in their site and coverage, and their own records have the known errors."], "members": [{"member": "α-cristobalite SiO₂(101) with 4.9 single silanols per nm²", "note": "1s of O in Si(OEt)4 (which has no bond to the surface), bonded to C and Si; its sort is unchecked against measurements", "r²SCAN": 538.3, "HSE06": 538.28, "PBEsol": 538.38}, {"member": "α-cristobalite SiO₂(101) with 2.4 OSiMe₃ and 2.4 OH per nm²", "note": "1s of O in Si(OEt)4 (which has no bond to the surface), bonded to C and Si; its sort is unchecked against measurements", "r²SCAN": 537.24, "HSE06": 537.21, "PBEsol": 537.3}], "agreement": {"margin": 0.1, "all methods": {"on_each_member's_sign": {"agree": 2, "disagree": 0}, "on_each_pair's_order": {"agree": 1, "disagree": 0}}, "HSE06 against r²SCAN": {"on_each_member's_sign": {"agree": 2, "disagree": 0}, "on_each_pair's_order": {"agree": 1, "disagree": 0}, "mean_difference": -0.025, "mean_absolute_difference_as_percent_of_the_mean_size": 0.0, "mean_absolute_difference_in_changes_between_members_as_percent_of_their_mean_size": 0.9}, "PBEsol against r²SCAN": {"on_each_member's_sign": {"agree": 2, "disagree": 0}, "on_each_pair's_order": {"agree": 1, "disagree": 0}, "mean_difference": 0.07, "mean_absolute_difference_as_percent_of_the_mean_size": 0.0, "mean_absolute_difference_in_changes_between_members_as_percent_of_their_mean_size": 1.9}}}, {"quantity": "shift from free Si(OEt)4's O bonded to C and Si, in eV", "methods_and_checks": ["Plane-wave PAW DFT in VASP 6.6.1, as the difference of total energies with and without a core hole, corrected on a surface for the hole's periodic images. Each functional takes the same structure, which r²SCAN+rVV10 in our DFT code relaxed, mostly from a learned potential's proposal. Each element's binding energies are tied to one measured line, so the functionals' agreement on their size shows little, and it's their changes between members that test them. The runs have a frozen core, and on our test molecules r²SCAN's 2p shifts of Al, Si, P and S were on average 6 to 7% larger than all-electron PySCF's, by up to 0.6 eV, and some metals' were off by as large a share or more. A small shift whose initial- and final-state parts nearly cancel can be off by a larger one. A member with unlike atoms of an element gives the sort that its note names. Unless the quantity names an element, that atom can be of another element from one member to the next, as the one that binds comes first. Outside metals each face has its own zero, its vacuum level, so a change of binding energy between faces includes that of their potentials, and spectra wouldn't show it as it stands. Members can differ in their site and coverage, and their own records have the known errors."], "members": [{"member": "α-cristobalite SiO₂(101) with 4.9 single silanols per nm²", "note": "1s of O in Si(OEt)4 (which has no bond to the surface), bonded to C and Si; counted from free Si(OEt)4's O bonded to C and Si; its sort is unchecked against measurements", "r²SCAN": 0.75, "HSE06": 0.74, "PBEsol": 0.72}, {"member": "α-cristobalite SiO₂(101) with 2.4 OSiMe₃ and 2.4 OH per nm²", "note": "1s of O in Si(OEt)4 (which has no bond to the surface), bonded to C and Si; counted from free Si(OEt)4's O bonded to C and Si; its sort is unchecked against measurements", "r²SCAN": -0.32, "HSE06": -0.33, "PBEsol": -0.36}], "agreement": {"margin": 0.1, "all methods": {"on_each_member's_sign": {"agree": 2, "disagree": 0}, "on_each_pair's_order": {"agree": 1, "disagree": 0}}, "HSE06 against r²SCAN": {"on_each_member's_sign": {"agree": 2, "disagree": 0}, "on_each_pair's_order": {"agree": 1, "disagree": 0}, "mean_difference": -0.01, "mean_absolute_difference_as_percent_of_the_mean_size": 1.9, "mean_absolute_difference_in_changes_between_members_as_percent_of_their_mean_size": 0.0}, "PBEsol against r²SCAN": {"on_each_member's_sign": {"agree": 2, "disagree": 0}, "on_each_pair's_order": {"agree": 1, "disagree": 0}, "mean_difference": -0.035, "mean_absolute_difference_as_percent_of_the_mean_size": 6.5, "mean_absolute_difference_in_changes_between_members_as_percent_of_their_mean_size": 0.9}}}, {"quantity": "C 1s binding energy from the clean face's vacuum level, in eV", "methods_and_checks": ["Plane-wave PAW DFT in VASP 6.6.1, as the difference of total energies with and without a core hole, corrected on a surface for the hole's periodic images. Each functional takes the same structure, which r²SCAN+rVV10 in our DFT code relaxed, mostly from a learned potential's proposal. Each element's binding energies are tied to one measured line, so the functionals' agreement on their size shows little, and it's their changes between members that test them. The runs have a frozen core, and on our test molecules r²SCAN's 2p shifts of Al, Si, P and S were on average 6 to 7% larger than all-electron PySCF's, by up to 0.6 eV, and some metals' were off by as large a share or more. A small shift whose initial- and final-state parts nearly cancel can be off by a larger one. A member with unlike atoms of an element gives the sort that its note names. Unless the quantity names an element, that atom can be of another element from one member to the next, as the one that binds comes first. Outside metals each face has its own zero, its vacuum level, so a change of binding energy between faces includes that of their potentials, and spectra wouldn't show it as it stands. Members can differ in their site and coverage, and their own records have the known errors."], "members": [{"member": "α-cristobalite SiO₂(101) with 4.9 single silanols per nm²", "note": "1s of C in Si(OEt)4 (which has no bond to the surface), bonded to 2 H, O and C; its sort is unchecked against measurements", "r²SCAN": 292.44, "HSE06": 292.49, "PBEsol": 292.4}, {"member": "α-cristobalite SiO₂(101) with 2.4 OSiMe₃ and 2.4 OH per nm²", "note": "1s of C in Si(OEt)4 (which has no bond to the surface), bonded to 2 H, O and C; its sort is unchecked against measurements", "r²SCAN": 291.36, "HSE06": 291.4, "PBEsol": 291.28}], "agreement": {"margin": 0.1, "all methods": {"on_each_member's_sign": {"agree": 2, "disagree": 0}, "on_each_pair's_order": {"agree": 1, "disagree": 0}}, "HSE06 against r²SCAN": {"on_each_member's_sign": {"agree": 2, "disagree": 0}, "on_each_pair's_order": {"agree": 1, "disagree": 0}, "mean_difference": 0.045, "mean_absolute_difference_as_percent_of_the_mean_size": 0.0, "mean_absolute_difference_in_changes_between_members_as_percent_of_their_mean_size": 0.9}, "PBEsol against r²SCAN": {"on_each_member's_sign": {"agree": 2, "disagree": 0}, "on_each_pair's_order": {"agree": 1, "disagree": 0}, "mean_difference": -0.06, "mean_absolute_difference_as_percent_of_the_mean_size": 0.0, "mean_absolute_difference_in_changes_between_members_as_percent_of_their_mean_size": 3.7}}}, {"quantity": "shift from free Si(OEt)4's C bonded to 2 H, O and C, in eV", "methods_and_checks": ["Plane-wave PAW DFT in VASP 6.6.1, as the difference of total energies with and without a core hole, corrected on a surface for the hole's periodic images. Each functional takes the same structure, which r²SCAN+rVV10 in our DFT code relaxed, mostly from a learned potential's proposal. Each element's binding energies are tied to one measured line, so the functionals' agreement on their size shows little, and it's their changes between members that test them. The runs have a frozen core, and on our test molecules r²SCAN's 2p shifts of Al, Si, P and S were on average 6 to 7% larger than all-electron PySCF's, by up to 0.6 eV, and some metals' were off by as large a share or more. A small shift whose initial- and final-state parts nearly cancel can be off by a larger one. A member with unlike atoms of an element gives the sort that its note names. Unless the quantity names an element, that atom can be of another element from one member to the next, as the one that binds comes first. Outside metals each face has its own zero, its vacuum level, so a change of binding energy between faces includes that of their potentials, and spectra wouldn't show it as it stands. Members can differ in their site and coverage, and their own records have the known errors."], "members": [{"member": "α-cristobalite SiO₂(101) with 4.9 single silanols per nm²", "note": "1s of C in Si(OEt)4 (which has no bond to the surface), bonded to 2 H, O and C; counted from free Si(OEt)4's C bonded to 2 H, O and C; its sort is unchecked against measurements", "r²SCAN": 0.44, "HSE06": 0.45, "PBEsol": 0.41}, {"member": "α-cristobalite SiO₂(101) with 2.4 OSiMe₃ and 2.4 OH per nm²", "note": "1s of C in Si(OEt)4 (which has no bond to the surface), bonded to 2 H, O and C; counted from free Si(OEt)4's C bonded to 2 H, O and C; its sort is unchecked against measurements", "r²SCAN": -0.64, "HSE06": -0.64, "PBEsol": -0.71}], "agreement": {"margin": 0.1, "all methods": {"on_each_member's_sign": {"agree": 2, "disagree": 0}, "on_each_pair's_order": {"agree": 1, "disagree": 0}}, "HSE06 against r²SCAN": {"on_each_member's_sign": {"agree": 2, "disagree": 0}, "on_each_pair's_order": {"agree": 1, "disagree": 0}, "mean_difference": 0.005, "mean_absolute_difference_as_percent_of_the_mean_size": 0.9, "mean_absolute_difference_in_changes_between_members_as_percent_of_their_mean_size": 0.9}, "PBEsol against r²SCAN": {"on_each_member's_sign": {"agree": 2, "disagree": 0}, "on_each_pair's_order": {"agree": 1, "disagree": 0}, "mean_difference": -0.05, "mean_absolute_difference_as_percent_of_the_mean_size": 9.3, "mean_absolute_difference_in_changes_between_members_as_percent_of_their_mean_size": 3.7}}}, {"quantity": "shift from free Si(OEt)4's C bonded to 3 H and C, in eV", "methods_and_checks": ["Plane-wave PAW DFT in VASP 6.6.1, as the difference of total energies with and without a core hole, corrected on a surface for the hole's periodic images. Each functional takes the same structure, which r²SCAN+rVV10 in our DFT code relaxed, mostly from a learned potential's proposal. Each element's binding energies are tied to one measured line, so the functionals' agreement on their size shows little, and it's their changes between members that test them. The runs have a frozen core, and on our test molecules r²SCAN's 2p shifts of Al, Si, P and S were on average 6 to 7% larger than all-electron PySCF's, by up to 0.6 eV, and some metals' were off by as large a share or more. A small shift whose initial- and final-state parts nearly cancel can be off by a larger one. A member with unlike atoms of an element gives the sort that its note names. Unless the quantity names an element, that atom can be of another element from one member to the next, as the one that binds comes first. Outside metals each face has its own zero, its vacuum level, so a change of binding energy between faces includes that of their potentials, and spectra wouldn't show it as it stands. Members can differ in their site and coverage, and their own records have the known errors."], "members": [{"member": "α-cristobalite SiO₂(101) with 4.9 single silanols per nm²", "note": "1s of C in Si(OEt)4 (which has no bond to the surface), bonded to 3 H and C; counted from free Si(OEt)4's C bonded to 3 H and C; its sort is unchecked against measurements", "r²SCAN": 0.22, "HSE06": 0.22, "PBEsol": 0.17}, {"member": "α-cristobalite SiO₂(101) with 2.4 OSiMe₃ and 2.4 OH per nm²", "note": "1s of C in Si(OEt)4 (which has no bond to the surface), bonded to 3 H and C; counted from free Si(OEt)4's C bonded to 3 H and C; its sort is unchecked against measurements", "r²SCAN": -0.73, "HSE06": -0.73, "PBEsol": -0.78}], "agreement": {"margin": 0.1, "all methods": {"on_each_member's_sign": {"agree": 2, "disagree": 0}, "on_each_pair's_order": {"agree": 1, "disagree": 0}}, "HSE06 against r²SCAN": {"on_each_member's_sign": {"agree": 2, "disagree": 0}, "on_each_pair's_order": {"agree": 1, "disagree": 0}, "mean_difference": 0.0, "mean_absolute_difference_as_percent_of_the_mean_size": 0.0, "mean_absolute_difference_in_changes_between_members_as_percent_of_their_mean_size": 0.0}, "PBEsol against r²SCAN": {"on_each_member's_sign": {"agree": 2, "disagree": 0}, "on_each_pair's_order": {"agree": 1, "disagree": 0}, "mean_difference": -0.05, "mean_absolute_difference_as_percent_of_the_mean_size": 10.5, "mean_absolute_difference_in_changes_between_members_as_percent_of_their_mean_size": 0.0}}}]}